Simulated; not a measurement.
{"material": "amorphous Ho₀.₇Hf₀.₃O₁.₆₅ on 4H-SiC", "family": "amorphous insulators on GaN and silicon carbide", "design": {"channel": "4H-SiC", "host": "Ho", "guest": "Hf", "share": 0.3, "nitrogen": 0}, "what": "one periodic stack of partly crystallised Ho₀.₇Hf₀.₃O₁.₆₅ and 4H-SiC(0001), with two interfaces", "formula": "Hf10Ho24C120H24O68Si120", "method": "Quenched from the melt with the learned potential PET-MAD, and partly relaxed in r²SCAN (our DFT code) with the channel's inner planes held. The barriers use this stack's line-up, HSE06 edges for the channel, and dielectric-dependent PBE0 edges for the vibrating glass. The channel is two mirrored halves, whose backs are capped with hydrogen and face each other across a gap.", "check_against_measurements": {"summary": "Barriers for holes were compared with 18 photoemission values from three groups, mostly of simple oxides on GaN. A change of insulator within one group's values was 0.63 eV off, against 1.03 eV for predicting no change, but among the metal oxides alone it was hardly better than predicting no change. Barriers for electrons failed the same check (1.6 eV off, no better than no change), and oxynitrides, the interface's own dipole and the other properties are unchecked.", "properties": {"barrier for holes": {"bar": "missed, with an error in a change of 0.63 eV, where 0.5 was allowed and predicting no change gives 1.03", "least_change_taken_as_resolved": "0.65 eV"}}, "failed": {"barrier for electrons": "an error in a change of 1.63 eV, against a bar of 0.50 and 1.60 for predicting no change"}}, "known_limit": "Against 12 measured cases on GaN and SiC, ten of this method's conduction edges were within about 0.8 eV, as often high as low. MgO's was about 3 eV too low, and that of an oxide of Al and Ti 1.5 eV too high. So a change in the barrier for electrons between insulators was no better than predicting none. Where our DFT code holds a lanthanide's 4f shell in the core, it uses pslibrary's PAW files with an added f projector. That projector was set by agreement with VASP, so a repeat in VASP isn't wholly independent.", "caveats": ["The learned potential treated Ho as Y. DFT has Ho with its 4f shell in the core, so the edges leave out any 4f levels.", "By our own rule, a cell is partly crystallised if its cations' strongest Bragg peak is over half a perfect crystal's. Glassy ones have 0.15 to 0.4 of it, and some lie between.", "The hybrid's gaps of these glasses can miss those of real films by about 2 eV either way. Silica's is 9.9 eV against a measured 8.9 (Afanas'ev and Stesmans, 2000), and MgO's barriers on GaN are 2.3 eV for holes and 0.1 for electrons, against a measured 1.2 and 2.8 (Supardan and colleagues, 2019)."], "quench_ps": 13.8, "partly_crystallised": true, "strongest_bragg_peak_of_the_cations": 0.688, "barriers_ev": {"electrons": -0.081, "holes": 2.75}, "r2scan_gap_at_one_k_point_ev": 2.26, "largest_force_left_ev_angstrom": 0.119, "structure_from_learned_potential": {"lattice_angstrom": [[9.228, 5.328, 0.0], [-9.228, 5.328, 0.0], [0.0, 0.0, 44.637]], "sites_fractional": [["Si", 0.9981, 0.5073, 0.6122], ["Si", 0.1674, 0.8347, 0.6143], ["Si", 0.0047, 0.0016, 0.6137], ["Si", 0.1736, 0.3317, 0.6137], ["Si", 0.3261, 0.6603, 0.6141], ["Si", 0.3366, 0.1689, 0.6152], ["Si", 0.502, 0.5086, 0.6144], ["Si", 0.6739, 0.839, 0.6147], ["Si", 0.4995, 0.0009, 0.6151], ["Si", 0.6676, 0.3407, 0.6149], ["Si", 0.835, 0.6717, 0.6135], ["Si", 0.8394, 0.1702, 0.6147], ["C", 0.1669, 0.6692, 0.599], ["C", 0.336, 0.0024, 0.6004], ["C", 0.1703, 0.1658, 0.5996], ["C", 0.3341, 0.501, 0.5992], ["C", 0.4999, 0.8325, 0.602], ["C", 0.5009, 0.3378, 0.6007], ["C", 0.6693, 0.6724, 0.5999], ["C", 0.8375, 0.0044, 0.5999], ["C", 0.6689, 0.1698, 0.602], ["C", 0.8311, 0.5027, 0.599], ["C", 0.0021, 0.8354, 0.5995], ["C", 0.004, 0.3379, 0.601], ["Si", 0.1668, 0.6672, 0.5573], ["Si", 0.3338, 0.0005, 0.558], ["Si", 0.1676, 0.1663, 0.5576], ["Si", 0.3334, 0.5001, 0.5574], ["Si", 0.4998, 0.833, 0.5584], ["Si", 0.4999, 0.334, 0.5581], ["Si", 0.667, 0.6678, 0.5577], ["Si", 0.834, 0.0006, 0.5576], ["Si", 0.6668, 0.1672, 0.5583], ["Si", 0.8324, 0.5003, 0.5572], ["Si", 0.0004, 0.8337, 0.5575], ["Si", 0.0007, 0.3339, 0.558], ["C", 0.1667, 0.5, 0.5436], ["C", 0.3333, 0.8333, 0.5436], ["C", 0.1667, 1.0, 0.5436], ["C", 0.3333, 0.3333, 0.5436], ["C", 0.5, 0.6667, 0.5436], ["C", 0.5, 0.1667, 0.5436], ["C", 0.6667, 0.5, 0.5436], ["C", 0.8333, 0.8333, 0.5436], ["C", 0.6667, 1.0, 0.5436], ["C", 0.8333, 0.3333, 0.5436], ["C", 0.0, 0.6667, 0.5436], ["C", 0.0, 0.1667, 0.5436], ["Si", 0.1667, 0.5, 0.5011], ["Si", 0.3333, 0.8333, 0.5011], ["Si", 0.1667, 1.0, 0.5011], ["Si", 0.3333, 0.3333, 0.5011], ["Si", 0.5, 0.6667, 0.5011], ["Si", 0.5, 0.1667, 0.5011], ["Si", 0.6667, 0.5, 0.5011], ["Si", 0.8333, 0.8333, 0.5011], ["Si", 0.6667, 1.0, 0.5011], ["Si", 0.8333, 0.3333, 0.5011], ["Si", 0.0, 0.6667, 0.5011], ["Si", 0.0, 0.1667, 0.5011], ["C", 0.1667, 0.6667, 0.487], ["C", 0.3333, 0.0, 0.487], ["C", 0.1667, 0.1667, 0.487], ["C", 0.3333, 0.5, 0.487], ["C", 0.5, 0.8333, 0.487], ["C", 0.5, 0.3333, 0.487], ["C", 0.6667, 0.6667, 0.487], ["C", 0.8333, 0.0, 0.487], ["C", 0.6667, 0.1667, 0.487], ["C", 0.8333, 0.5, 0.487], ["C", 0.0, 0.8333, 0.487], ["C", 0.0, 0.3333, 0.487], ["Si", 0.1667, 0.6667, 0.4447], ["Si", 0.3333, 0.0, 0.4447], ["Si", 0.1667, 0.1667, 0.4447], ["Si", 0.3333, 0.5, 0.4447], ["Si", 0.5, 0.8333, 0.4447], ["Si", 0.5, 0.3333, 0.4447], ["Si", 0.6667, 0.6667, 0.4447], ["Si", 0.8333, 0.0, 0.4447], ["Si", 0.6667, 0.1667, 0.4447], ["Si", 0.8333, 0.5, 0.4447], ["Si", 0.0, 0.8333, 0.4447], ["Si", 0.0, 0.3333, 0.4447], ["C", 1.0, 0.5, 0.4307], ["C", 0.1667, 0.8333, 0.4307], ["C", 0.0, 0.0, 0.4307], ["C", 0.1667, 0.3333, 0.4307], ["C", 0.3333, 0.6667, 0.4307], ["C", 0.3333, 0.1667, 0.4307], ["C", 0.5, 0.5, 0.4307], ["C", 0.6667, 0.8333, 0.4307], ["C", 0.5, 1.0, 0.4307], ["C", 0.6667, 0.3333, 0.4307], ["C", 0.8333, 0.6667, 0.4307], ["C", 0.8333, 0.1667, 0.4307], ["Si", 1.0, 0.5, 0.3883], ["Si", 0.1667, 0.8333, 0.3883], ["Si", 0.0, 0.0, 0.3883], ["Si", 0.1667, 0.3333, 0.3883], ["Si", 0.3333, 0.6667, 0.3883], ["Si", 0.3333, 0.1667, 0.3883], ["Si", 0.5, 0.5, 0.3883], ["Si", 0.6667, 0.8333, 0.3883], ["Si", 0.5, 1.0, 0.3883], ["Si", 0.6667, 0.3333, 0.3883], ["Si", 0.8333, 0.6667, 0.3883], ["Si", 0.8333, 0.1667, 0.3883], ["C", 0.1667, 0.6667, 0.3742], ["C", 0.3333, 0.0, 0.3742], ["C", 0.1667, 0.1667, 0.3742], ["C", 0.3333, 0.5, 0.3742], ["C", 0.5, 0.8333, 0.3742], ["C", 0.5, 0.3333, 0.3742], ["C", 0.6667, 0.6667, 0.3742], ["C", 0.8333, 0.0, 0.3742], ["C", 0.6667, 0.1667, 0.3742], ["C", 0.8333, 0.5, 0.3742], ["C", 0.0, 0.8333, 0.3742], ["C", 0.0, 0.3333, 0.3742], ["H", 0.1667, 0.6667, 0.3502], ["H", 0.3333, 0.0, 0.3502], ["H", 0.1667, 0.1667, 0.3502], ["H", 0.3333, 0.5, 0.3502], ["H", 0.5, 0.8333, 0.3502], ["H", 0.5, 0.3333, 0.3502], ["H", 0.6667, 0.6667, 0.3502], ["H", 0.8333, 0.0, 0.3502], ["H", 0.6667, 0.1667, 0.3502], ["H", 0.8333, 0.5, 0.3502], ["H", 0.0, 0.8333, 0.3502], ["H", 0.0, 0.3333, 0.3502], ["Si", 0.0056, 0.5022, 0.9998], ["Si", 0.1677, 0.8355, 0.0007], ["Si", 0.9985, 0.9968, 0.9998], ["Si", 0.1681, 0.3341, 0.0005], ["Si", 0.3352, 0.6729, 0.9999], ["Si", 0.3369, 0.1742, 0.9992], ["Si", 0.5, 0.5054, 0.0003], ["Si", 0.6664, 0.8372, 0.9991], ["Si", 0.5011, 0.0044, 0.9976], ["Si", 0.6693, 0.3389, 0.9998], ["Si", 0.841, 0.6664, 0.0005], ["Si", 0.8373, 0.1685, 0.9994], ["C", 0.1681, 0.6696, 0.0146], ["C", 0.3356, 0.0049, 0.0129], ["C", 0.1669, 0.1665, 0.0135], ["C", 0.3336, 0.5032, 0.0142], ["C", 0.5015, 0.839, 0.0135], ["C", 0.5026, 0.3386, 0.0139], ["C", 0.6709, 0.6696, 0.013], ["C", 0.8344, 0.0018, 0.0139], ["C", 0.6688, 0.1698, 0.0125], ["C", 0.8369, 0.4997, 0.0142], ["C", 0.0018, 0.8344, 0.0149], ["C", 0.002, 0.3346, 0.0139], ["Si", 0.1669, 0.6671, 0.0565], ["Si", 0.334, 0.0008, 0.0558], ["Si", 0.1667, 0.1664, 0.0561], ["Si", 0.3333, 0.5006, 0.0564], ["Si", 0.5003, 0.8348, 0.0559], ["Si", 0.5004, 0.3342, 0.0563], ["Si", 0.6675, 0.6673, 0.0559], ["Si", 0.8333, 0.0003, 0.0562], ["Si", 0.6668, 0.1668, 0.0557], ["Si", 0.8339, 0.4998, 0.0565], ["Si", 0.0002, 0.8335, 0.0567], ["Si", 0.0002, 0.3335, 0.0563], ["C", 0.1667, 0.5, 0.0704], ["C", 0.3333, 0.8333, 0.0704], ["C", 0.1667, 1.0, 0.0704], ["C", 0.3333, 0.3333, 0.0704], ["C", 0.5, 0.6667, 0.0704], ["C", 0.5, 0.1667, 0.0704], ["C", 0.6667, 0.5, 0.0704], ["C", 0.8333, 0.8333, 0.0704], ["C", 0.6667, 1.0, 0.0704], ["C", 0.8333, 0.3333, 0.0704], ["C", 0.0, 0.6667, 0.0704], ["C", 0.0, 0.1667, 0.0704], ["Si", 0.1667, 0.5, 0.1128], ["Si", 0.3333, 0.8333, 0.1128], ["Si", 0.1667, 1.0, 0.1128], ["Si", 0.3333, 0.3333, 0.1128], ["Si", 0.5, 0.6667, 0.1128], ["Si", 0.5, 0.1667, 0.1128], ["Si", 0.6667, 0.5, 0.1128], ["Si", 0.8333, 0.8333, 0.1128], ["Si", 0.6667, 1.0, 0.1128], ["Si", 0.8333, 0.3333, 0.1128], ["Si", 0.0, 0.6667, 0.1128], ["Si", 0.0, 0.1667, 0.1128], ["C", 0.1667, 0.6667, 0.1269], ["C", 0.3333, 0.0, 0.1269], ["C", 0.1667, 0.1667, 0.1269], ["C", 0.3333, 0.5, 0.1269], ["C", 0.5, 0.8333, 0.1269], ["C", 0.5, 0.3333, 0.1269], ["C", 0.6667, 0.6667, 0.1269], ["C", 0.8333, 0.0, 0.1269], ["C", 0.6667, 0.1667, 0.1269], ["C", 0.8333, 0.5, 0.1269], ["C", 0.0, 0.8333, 0.1269], ["C", 0.0, 0.3333, 0.1269], ["Si", 0.1667, 0.6667, 0.1692], ["Si", 0.3333, 0.0, 0.1692], ["Si", 0.1667, 0.1667, 0.1692], ["Si", 0.3333, 0.5, 0.1692], ["Si", 0.5, 0.8333, 0.1692], ["Si", 0.5, 0.3333, 0.1692], ["Si", 0.6667, 0.6667, 0.1692], ["Si", 0.8333, 0.0, 0.1692], ["Si", 0.6667, 0.1667, 0.1692], ["Si", 0.8333, 0.5, 0.1692], ["Si", 0.0, 0.8333, 0.1692], ["Si", 0.0, 0.3333, 0.1692], ["C", 1.0, 0.5, 0.1832], ["C", 0.1667, 0.8333, 0.1832], ["C", 0.0, 0.0, 0.1832], ["C", 0.1667, 0.3333, 0.1832], ["C", 0.3333, 0.6667, 0.1832], ["C", 0.3333, 0.1667, 0.1832], ["C", 0.5, 0.5, 0.1832], ["C", 0.6667, 0.8333, 0.1832], ["C", 0.5, 1.0, 0.1832], ["C", 0.6667, 0.3333, 0.1832], ["C", 0.8333, 0.6667, 0.1832], ["C", 0.8333, 0.1667, 0.1832], ["Si", 1.0, 0.5, 0.2256], ["Si", 0.1667, 0.8333, 0.2256], ["Si", 0.0, 0.0, 0.2256], ["Si", 0.1667, 0.3333, 0.2256], ["Si", 0.3333, 0.6667, 0.2256], ["Si", 0.3333, 0.1667, 0.2256], ["Si", 0.5, 0.5, 0.2256], ["Si", 0.6667, 0.8333, 0.2256], ["Si", 0.5, 1.0, 0.2256], ["Si", 0.6667, 0.3333, 0.2256], ["Si", 0.8333, 0.6667, 0.2256], ["Si", 0.8333, 0.1667, 0.2256], ["C", 0.1667, 0.6667, 0.2398], ["C", 0.3333, 0.0, 0.2398], ["C", 0.1667, 0.1667, 0.2398], ["C", 0.3333, 0.5, 0.2398], ["C", 0.5, 0.8333, 0.2398], ["C", 0.5, 0.3333, 0.2398], ["C", 0.6667, 0.6667, 0.2398], ["C", 0.8333, 0.0, 0.2398], ["C", 0.6667, 0.1667, 0.2398], ["C", 0.8333, 0.5, 0.2398], ["C", 0.0, 0.8333, 0.2398], ["C", 0.0, 0.3333, 0.2398], ["H", 0.1667, 0.6667, 0.2637], ["H", 0.3333, 0.0, 0.2637], ["H", 0.1667, 0.1667, 0.2637], ["H", 0.3333, 0.5, 0.2637], ["H", 0.5, 0.8333, 0.2637], ["H", 0.5, 0.3333, 0.2637], ["H", 0.6667, 0.6667, 0.2637], ["H", 0.8333, 0.0, 0.2637], ["H", 0.6667, 0.1667, 0.2637], ["H", 0.8333, 0.5, 0.2637], ["H", 0.0, 0.8333, 0.2637], ["H", 0.0, 0.3333, 0.2637], ["O", 0.1656, 0.0877, 0.9032], ["Ho", 0.6174, 0.5828, 0.7449], ["Ho", 0.7823, 0.7729, 0.9353], ["O", 0.1768, 0.9092, 0.8538], ["Hf", 0.8756, 0.5729, 0.6825], ["Hf", 0.5245, 0.3806, 0.9329], ["O", 0.6647, 0.8372, 0.9631], ["Hf", 0.9963, 0.8511, 0.7406], ["O", 0.1632, 0.8338, 0.9638], ["O", 0.3514, 0.8429, 0.711], ["O", 0.8434, 0.8719, 0.7152], ["Ho", 0.1, 0.4319, 0.674], ["O", 0.8578, 0.9624, 0.9043], ["O", 0.845, 0.1716, 0.9621], ["O", 0.6391, 0.7933, 0.7672], ["O", 0.8495, 0.1696, 0.6523], ["O", 0.0165, 0.51, 0.9631], ["O", 0.6786, 0.5539, 0.9111], ["O", 0.1687, 0.8355, 0.6502], ["O", 0.6697, 0.3519, 0.6522], ["Ho", 0.1734, 0.5279, 0.8078], ["O", 0.4887, 0.5051, 0.9632], ["O", 0.0315, 0.5442, 0.7714], ["Ho", 0.2521, 0.2761, 0.8716], ["O", 0.4713, 0.3366, 0.8468], ["O", 0.1834, 0.324, 0.6498], ["O", 0.3065, 0.6424, 0.6509], ["O", 0.4911, 0.8642, 0.86], ["O", 0.2431, 0.3657, 0.8242], ["Hf", 0.275, 0.7819, 0.8649], ["O", 0.6807, 0.9937, 0.7019], ["O", 0.1592, 0.8459, 0.7642], ["Hf", 0.4299, 0.3843, 0.8081], ["O", 0.5048, 0.2011, 0.9123], ["O", 0.8647, 0.6638, 0.9639], ["O", 0.838, 0.673, 0.6497], ["O", 0.6951, 0.5234, 0.7059], ["O", 0.9652, 0.99, 0.7739], ["Ho", 0.7306, 0.9783, 0.8662], ["Ho", 0.484, 0.3669, 0.6819], ["Ho", 0.663, 0.5619, 0.8626], ["O", 0.0021, 0.0023, 0.6504], ["O", 0.5552, 0.6018, 0.8163], ["Ho", 0.1959, 0.2254, 0.7423], ["O", 0.1566, 0.03, 0.7191], ["O", 0.1725, 0.5687, 0.8602], ["O", 0.9682, 0.7805, 0.9086], ["O", 0.2256, 0.7792, 0.9091], ["O", 0.5007, 0.0205, 0.9604], ["O", 0.8371, 0.68, 0.7676], ["Ho", 0.6817, 0.1888, 0.6823], ["O", 0.9837, 0.183, 0.7118], ["O", 0.6893, 0.8582, 0.6519], ["Ho", 0.8296, 0.4881, 0.7939], ["O", 0.6015, 0.4064, 0.7777], ["O", 0.7462, 0.2057, 0.7565], ["Ho", 0.29, 0.5078, 0.9344], ["O", 0.8749, 0.3884, 0.698], ["Ho", 0.6871, 0.1894, 0.9332], ["Ho", 0.2797, 0.9832, 0.6851], ["O", 0.3486, 0.1922, 0.9623], ["Hf", 0.0116, 0.924, 0.8766], ["Ho", 0.5291, 0.1898, 0.7559], ["Hf", 0.9779, 0.3865, 0.8753], ["Ho", 0.7731, 0.9996, 0.7468], ["O", 0.4953, 0.1755, 0.7073], ["Ho", 0.7859, 0.7882, 0.8055], ["O", 0.4048, 0.4005, 0.727], ["O", 0.7501, 0.9867, 0.8158], ["Hf", 0.2149, 0.704, 0.7418], ["O", 0.3342, 0.6713, 0.7714], ["O", 0.8024, 0.1904, 0.8894], ["O", 0.1652, 0.3289, 0.9634], ["O", 0.3332, 0.6746, 0.9638], ["O", 0.5027, 0.5231, 0.6504], ["O", 0.345, 0.1694, 0.6521], ["O", 0.3961, 0.4206, 0.9053], ["Ho", 0.4995, 0.841, 0.8022], ["O", 0.8253, 0.6009, 0.8303], ["Ho", 0.2548, 0.9639, 0.804], ["Ho", 0.0065, 0.1485, 0.9325], ["O", 0.0931, 0.3122, 0.7722], ["Ho", 0.3058, 0.0107, 0.9322], ["Ho", 0.9842, 0.1716, 0.81], ["Ho", 0.4839, 0.8086, 0.6772], ["O", 0.6668, 0.3479, 0.9624], ["O", 0.7956, 0.8063, 0.8568], ["O", 0.0236, 0.7132, 0.7122], ["O", 0.4978, 0.9975, 0.653], ["O", 0.0322, 0.097, 0.8508], ["O", 0.9899, 0.5208, 0.6488], ["Hf", 0.8709, 0.0101, 0.6801], ["O", 0.1688, 0.5275, 0.7175], ["O", 0.4656, 0.0148, 0.7876], ["O", 0.9876, 0.983, 0.9632], ["O", 0.3205, 0.1895, 0.7828], ["Hf", 0.0279, 0.6609, 0.9338], ["O", 0.2721, 0.7708, 0.8188], ["Ho", 0.9647, 0.3596, 0.7402], ["O", 0.9461, 0.3555, 0.8281], ["O", 0.9343, 0.4983, 0.9028], ["O", 0.1122, 0.3425, 0.8993]]}, "structure_after_r2scan": {"lattice_angstrom": [[9.228, 5.328, 0.0], [-9.228, 5.328, 0.0], [0.0, 0.0, 44.637]], "sites_fractional": [["Si", 0.9961, 0.505, 0.6123], ["Si", 0.1656, 0.8328, 0.6146], ["Si", 0.002, 0.9992, 0.614], ["Si", 0.1708, 0.33, 0.6143], ["Si", 0.3244, 0.6584, 0.6143], ["Si", 0.3341, 0.1664, 0.6154], ["Si", 0.4998, 0.5055, 0.6148], ["Si", 0.6707, 0.8361, 0.6149], ["Si", 0.4969, 0.9987, 0.6154], ["Si", 0.6658, 0.3387, 0.6152], ["Si", 0.8332, 0.6695, 0.6136], ["Si", 0.8368, 0.1675, 0.6151], ["C", 0.1653, 0.6673, 0.5993], ["C", 0.3342, 0.0006, 0.6006], ["C", 0.1681, 0.1643, 0.6001], ["C", 0.3324, 0.499, 0.5995], ["C", 0.4979, 0.831, 0.6023], ["C", 0.4992, 0.3355, 0.6011], ["C", 0.6672, 0.67, 0.6002], ["C", 0.8351, 0.002, 0.6002], ["C", 0.6669, 0.1679, 0.6026], ["C", 0.8293, 0.5008, 0.5993], ["C", 0.0004, 0.8338, 0.5998], ["C", 0.0015, 0.3356, 0.6013], ["Si", 0.1666, 0.6669, 0.5574], ["Si", 0.3334, 0.0002, 0.558], ["Si", 0.1673, 0.166, 0.5578], ["Si", 0.3331, 0.4996, 0.5576], ["Si", 0.4992, 0.8324, 0.5584], ["Si", 0.4997, 0.3337, 0.5582], ["Si", 0.6667, 0.6673, 0.5578], ["Si", 0.8336, 0.0002, 0.5578], ["Si", 0.6665, 0.1669, 0.5585], ["Si", 0.8321, 0.5, 0.5573], ["Si", 0.0002, 0.8334, 0.5577], ["Si", 0.0004, 0.3336, 0.5581], ["C", 0.1667, 0.5, 0.5436], ["C", 0.3333, 0.8333, 0.5436], ["C", 0.1667, 1.0, 0.5436], ["C", 0.3333, 0.3333, 0.5436], ["C", 0.5, 0.6667, 0.5436], ["C", 0.5, 0.1667, 0.5436], ["C", 0.6667, 0.5, 0.5436], ["C", 0.8333, 0.8333, 0.5436], ["C", 0.6667, 1.0, 0.5436], ["C", 0.8333, 0.3333, 0.5436], ["C", 0.0, 0.6667, 0.5436], ["C", 0.0, 0.1667, 0.5436], ["Si", 0.1667, 0.5, 0.5011], ["Si", 0.3333, 0.8333, 0.5011], ["Si", 0.1667, 1.0, 0.5011], ["Si", 0.3333, 0.3333, 0.5011], ["Si", 0.5, 0.6667, 0.5011], ["Si", 0.5, 0.1667, 0.5011], ["Si", 0.6667, 0.5, 0.5011], ["Si", 0.8333, 0.8333, 0.5011], ["Si", 0.6667, 1.0, 0.5011], ["Si", 0.8333, 0.3333, 0.5011], ["Si", 0.0, 0.6667, 0.5011], ["Si", 0.0, 0.1667, 0.5011], ["C", 0.1667, 0.6667, 0.487], ["C", 0.3333, 0.0, 0.487], ["C", 0.1667, 0.1667, 0.487], ["C", 0.3333, 0.5, 0.487], ["C", 0.5, 0.8333, 0.487], ["C", 0.5, 0.3333, 0.487], ["C", 0.6667, 0.6667, 0.487], ["C", 0.8333, 0.0, 0.487], ["C", 0.6667, 0.1667, 0.487], ["C", 0.8333, 0.5, 0.487], ["C", 0.0, 0.8333, 0.487], ["C", 0.0, 0.3333, 0.487], ["Si", 0.1667, 0.6667, 0.4447], ["Si", 0.3333, 0.0, 0.4447], ["Si", 0.1667, 0.1667, 0.4447], ["Si", 0.3333, 0.5, 0.4447], ["Si", 0.5, 0.8333, 0.4447], ["Si", 0.5, 0.3333, 0.4447], ["Si", 0.6667, 0.6667, 0.4447], ["Si", 0.8333, 0.0, 0.4447], ["Si", 0.6667, 0.1667, 0.4447], ["Si", 0.8333, 0.5, 0.4447], ["Si", 0.0, 0.8333, 0.4447], ["Si", 0.0, 0.3333, 0.4447], ["C", 1.0, 0.5, 0.4307], ["C", 0.1667, 0.8333, 0.4307], ["C", 0.0, 0.0, 0.4307], ["C", 0.1667, 0.3333, 0.4307], ["C", 0.3333, 0.6667, 0.4307], ["C", 0.3333, 0.1667, 0.4307], ["C", 0.5, 0.5, 0.4307], ["C", 0.6667, 0.8333, 0.4307], ["C", 0.5, 1.0, 0.4307], ["C", 0.6667, 0.3333, 0.4307], ["C", 0.8333, 0.6667, 0.4307], ["C", 0.8333, 0.1667, 0.4307], ["Si", 1.0, 0.5, 0.3883], ["Si", 0.1667, 0.8333, 0.3883], ["Si", 0.0, 0.0, 0.3883], ["Si", 0.1667, 0.3333, 0.3883], ["Si", 0.3333, 0.6667, 0.3883], ["Si", 0.3333, 0.1667, 0.3883], ["Si", 0.5, 0.5, 0.3883], ["Si", 0.6667, 0.8333, 0.3883], ["Si", 0.5, 1.0, 0.3883], ["Si", 0.6667, 0.3333, 0.3883], ["Si", 0.8333, 0.6667, 0.3883], ["Si", 0.8333, 0.1667, 0.3883], ["C", 0.1667, 0.6667, 0.3742], ["C", 0.3333, 0.0, 0.3742], ["C", 0.1667, 0.1667, 0.3742], ["C", 0.3333, 0.5, 0.3742], ["C", 0.5, 0.8333, 0.3742], ["C", 0.5, 0.3333, 0.3742], ["C", 0.6667, 0.6667, 0.3742], ["C", 0.8333, 0.0, 0.3742], ["C", 0.6667, 0.1667, 0.3742], ["C", 0.8333, 0.5, 0.3742], ["C", 0.0, 0.8333, 0.3742], ["C", 0.0, 0.3333, 0.3742], ["H", 0.1667, 0.6667, 0.3502], ["H", 0.3333, 0.0, 0.3502], ["H", 0.1667, 0.1667, 0.3502], ["H", 0.3333, 0.5, 0.3502], ["H", 0.5, 0.8333, 0.3502], ["H", 0.5, 0.3333, 0.3502], ["H", 0.6667, 0.6667, 0.3502], ["H", 0.8333, 0.0, 0.3502], ["H", 0.6667, 0.1667, 0.3502], ["H", 0.8333, 0.5, 0.3502], ["H", 0.0, 0.8333, 0.3502], ["H", 0.0, 0.3333, 0.3502], ["Si", 0.0036, 0.5, 1.0], ["Si", 0.1661, 0.8329, 0.0006], ["Si", 0.9964, 0.9943, 0.9996], ["Si", 0.1651, 0.3304, 0.0004], ["Si", 0.3331, 0.6692, 0.9994], ["Si", 0.3346, 0.1708, 0.999], ["Si", 0.4978, 0.5019, 0.0001], ["Si", 0.665, 0.8344, 0.9988], ["Si", 0.4992, 0.0012, 0.9975], ["Si", 0.6678, 0.3364, 0.9996], ["Si", 0.8391, 0.6643, 0.0005], ["Si", 0.8354, 0.166, 0.9994], ["C", 0.1672, 0.6677, 0.0144], ["C", 0.3341, 0.0023, 0.0127], ["C", 0.1654, 0.164, 0.0133], ["C", 0.3316, 0.5001, 0.0138], ["C", 0.4998, 0.8359, 0.0131], ["C", 0.5009, 0.3358, 0.0136], ["C", 0.669, 0.6669, 0.0127], ["C", 0.8328, 0.9996, 0.0138], ["C", 0.6672, 0.1675, 0.0122], ["C", 0.835, 0.4977, 0.0141], ["C", 0.0004, 0.8324, 0.0146], ["C", 0.0003, 0.3324, 0.0138], ["Si", 0.1668, 0.6668, 0.0564], ["Si", 0.3336, 0.0003, 0.0558], ["Si", 0.1662, 0.1658, 0.056], ["Si", 0.3328, 0.4999, 0.0562], ["Si", 0.4999, 0.8342, 0.0557], ["Si", 0.5001, 0.3337, 0.0562], ["Si", 0.6672, 0.6667, 0.0558], ["Si", 0.833, 0.9999, 0.056], ["Si", 0.6666, 0.1664, 0.0556], ["Si", 0.8335, 0.4994, 0.0564], ["Si", 0.9999, 0.8332, 0.0566], ["Si", 0.9999, 0.3331, 0.0563], ["C", 0.1667, 0.5, 0.0704], ["C", 0.3333, 0.8333, 0.0704], ["C", 0.1667, 1.0, 0.0704], ["C", 0.3333, 0.3333, 0.0704], ["C", 0.5, 0.6667, 0.0704], ["C", 0.5, 0.1667, 0.0704], ["C", 0.6667, 0.5, 0.0704], ["C", 0.8333, 0.8333, 0.0704], ["C", 0.6667, 1.0, 0.0704], ["C", 0.8333, 0.3333, 0.0704], ["C", 0.0, 0.6667, 0.0704], ["C", 0.0, 0.1667, 0.0704], ["Si", 0.1667, 0.5, 0.1128], ["Si", 0.3333, 0.8333, 0.1128], ["Si", 0.1667, 1.0, 0.1128], ["Si", 0.3333, 0.3333, 0.1128], ["Si", 0.5, 0.6667, 0.1128], ["Si", 0.5, 0.1667, 0.1128], ["Si", 0.6667, 0.5, 0.1128], ["Si", 0.8333, 0.8333, 0.1128], ["Si", 0.6667, 1.0, 0.1128], ["Si", 0.8333, 0.3333, 0.1128], ["Si", 0.0, 0.6667, 0.1128], ["Si", 0.0, 0.1667, 0.1128], ["C", 0.1667, 0.6667, 0.1269], ["C", 0.3333, 0.0, 0.1269], ["C", 0.1667, 0.1667, 0.1269], ["C", 0.3333, 0.5, 0.1269], ["C", 0.5, 0.8333, 0.1269], ["C", 0.5, 0.3333, 0.1269], ["C", 0.6667, 0.6667, 0.1269], ["C", 0.8333, 0.0, 0.1269], ["C", 0.6667, 0.1667, 0.1269], ["C", 0.8333, 0.5, 0.1269], ["C", 0.0, 0.8333, 0.1269], ["C", 0.0, 0.3333, 0.1269], ["Si", 0.1667, 0.6667, 0.1692], ["Si", 0.3333, 0.0, 0.1692], ["Si", 0.1667, 0.1667, 0.1692], ["Si", 0.3333, 0.5, 0.1692], ["Si", 0.5, 0.8333, 0.1692], ["Si", 0.5, 0.3333, 0.1692], ["Si", 0.6667, 0.6667, 0.1692], ["Si", 0.8333, 0.0, 0.1692], ["Si", 0.6667, 0.1667, 0.1692], ["Si", 0.8333, 0.5, 0.1692], ["Si", 0.0, 0.8333, 0.1692], ["Si", 0.0, 0.3333, 0.1692], ["C", 1.0, 0.5, 0.1832], ["C", 0.1667, 0.8333, 0.1832], ["C", 0.0, 0.0, 0.1832], ["C", 0.1667, 0.3333, 0.1832], ["C", 0.3333, 0.6667, 0.1832], ["C", 0.3333, 0.1667, 0.1832], ["C", 0.5, 0.5, 0.1832], ["C", 0.6667, 0.8333, 0.1832], ["C", 0.5, 1.0, 0.1832], ["C", 0.6667, 0.3333, 0.1832], ["C", 0.8333, 0.6667, 0.1832], ["C", 0.8333, 0.1667, 0.1832], ["Si", 1.0, 0.5, 0.2256], ["Si", 0.1667, 0.8333, 0.2256], ["Si", 0.0, 0.0, 0.2256], ["Si", 0.1667, 0.3333, 0.2256], ["Si", 0.3333, 0.6667, 0.2256], ["Si", 0.3333, 0.1667, 0.2256], ["Si", 0.5, 0.5, 0.2256], ["Si", 0.6667, 0.8333, 0.2256], ["Si", 0.5, 1.0, 0.2256], ["Si", 0.6667, 0.3333, 0.2256], ["Si", 0.8333, 0.6667, 0.2256], ["Si", 0.8333, 0.1667, 0.2256], ["C", 0.1667, 0.6667, 0.2398], ["C", 0.3333, 0.0, 0.2398], ["C", 0.1667, 0.1667, 0.2398], ["C", 0.3333, 0.5, 0.2398], ["C", 0.5, 0.8333, 0.2398], ["C", 0.5, 0.3333, 0.2398], ["C", 0.6667, 0.6667, 0.2398], ["C", 0.8333, 0.0, 0.2398], ["C", 0.6667, 0.1667, 0.2398], ["C", 0.8333, 0.5, 0.2398], ["C", 0.0, 0.8333, 0.2398], ["C", 0.0, 0.3333, 0.2398], ["H", 0.1667, 0.6667, 0.2637], ["H", 0.3333, 0.0, 0.2637], ["H", 0.1667, 0.1667, 0.2637], ["H", 0.3333, 0.5, 0.2637], ["H", 0.5, 0.8333, 0.2637], ["H", 0.5, 0.3333, 0.2637], ["H", 0.6667, 0.6667, 0.2637], ["H", 0.8333, 0.0, 0.2637], ["H", 0.6667, 0.1667, 0.2637], ["H", 0.8333, 0.5, 0.2637], ["H", 0.0, 0.8333, 0.2637], ["H", 0.0, 0.3333, 0.2637], ["O", 0.1602, 0.0784, 0.9031], ["Ho", 0.6046, 0.5728, 0.7444], ["Ho", 0.7784, 0.7654, 0.935], ["O", 0.1672, 0.897, 0.8531], ["Hf", 0.863, 0.5606, 0.6821], ["Hf", 0.5211, 0.3747, 0.9325], ["O", 0.6641, 0.833, 0.9627], ["Hf", 0.9877, 0.8404, 0.74], ["O", 0.162, 0.831, 0.9635], ["O", 0.3436, 0.8356, 0.7116], ["O", 0.8346, 0.8631, 0.7153], ["Ho", 0.1033, 0.44, 0.674], ["O", 0.8528, 0.9529, 0.9039], ["O", 0.8415, 0.1671, 0.962], ["O", 0.6307, 0.7853, 0.767], ["O", 0.8431, 0.1632, 0.6529], ["O", 0.0131, 0.5064, 0.9633], ["O", 0.6718, 0.5498, 0.9101], ["O", 0.1682, 0.8336, 0.6506], ["O", 0.669, 0.3503, 0.653], ["Ho", 0.1631, 0.5156, 0.8079], ["O", 0.4845, 0.4985, 0.9627], ["O", 0.0225, 0.5313, 0.7717], ["Ho", 0.2461, 0.2659, 0.8717], ["O", 0.4658, 0.33, 0.8463], ["O", 0.1769, 0.3227, 0.6506], ["O", 0.3044, 0.6408, 0.6514], ["O", 0.4858, 0.8528, 0.8594], ["O", 0.2368, 0.3573, 0.8244], ["Hf", 0.2695, 0.7722, 0.8646], ["O", 0.6744, 0.9882, 0.7024], ["O", 0.1467, 0.832, 0.7649], ["Hf", 0.4209, 0.3747, 0.8078], ["O", 0.5018, 0.1952, 0.9121], ["O", 0.8617, 0.6606, 0.9637], ["O", 0.8345, 0.6691, 0.6501], ["O", 0.6843, 0.5149, 0.7062], ["O", 0.9555, 0.9782, 0.7739], ["Ho", 0.7247, 0.9689, 0.8659], ["Ho", 0.4766, 0.359, 0.682], ["Ho", 0.6557, 0.5553, 0.8616], ["O", 0.9977, 0.9982, 0.6509], ["O", 0.5498, 0.5927, 0.8157], ["Ho", 0.1871, 0.2132, 0.7428], ["O", 0.1523, 0.0193, 0.7196], ["O", 0.1663, 0.5596, 0.86], ["O", 0.963, 0.7723, 0.9085], ["O", 0.2227, 0.7754, 0.9086], ["O", 0.4981, 0.0166, 0.9601], ["O", 0.8246, 0.6687, 0.7672], ["Ho", 0.6776, 0.1835, 0.6824], ["O", 0.9756, 0.17, 0.7138], ["O", 0.6827, 0.8532, 0.6523], ["Ho", 0.8187, 0.4843, 0.7918], ["O", 0.5912, 0.3952, 0.7763], ["O", 0.7379, 0.1962, 0.7564], ["Ho", 0.284, 0.4965, 0.9347], ["O", 0.8708, 0.3805, 0.6984], ["Ho", 0.6823, 0.1829, 0.9335], ["Ho", 0.2783, 0.9801, 0.685], ["O", 0.3453, 0.1857, 0.962], ["Hf", 0.0055, 0.9154, 0.8766], ["Ho", 0.521, 0.178, 0.7557], ["Hf", 0.9728, 0.3762, 0.8757], ["Ho", 0.7678, 0.9914, 0.7465], ["O", 0.4919, 0.1697, 0.7073], ["Ho", 0.7764, 0.7802, 0.8048], ["O", 0.3937, 0.3898, 0.7267], ["O", 0.7433, 0.9764, 0.8159], ["Hf", 0.2073, 0.6942, 0.7424], ["O", 0.3256, 0.6605, 0.772], ["O", 0.7984, 0.1796, 0.8902], ["O", 0.1588, 0.3206, 0.9631], ["O", 0.329, 0.6664, 0.9632], ["O", 0.4993, 0.516, 0.651], ["O", 0.3424, 0.1649, 0.6525], ["O", 0.3886, 0.4099, 0.9053], ["Ho", 0.4909, 0.8309, 0.8022], ["O", 0.8164, 0.588, 0.8298], ["Ho", 0.2461, 0.9515, 0.8037], ["Ho", 0.9972, 0.1399, 0.9324], ["O", 0.0864, 0.3017, 0.7727], ["Ho", 0.3036, 0.0059, 0.9321], ["Ho", 0.9765, 0.1611, 0.8103], ["Ho", 0.4804, 0.8088, 0.6774], ["O", 0.6646, 0.3432, 0.962], ["O", 0.7877, 0.7968, 0.856], ["O", 0.0112, 0.7001, 0.7123], ["O", 0.4942, 0.9942, 0.6535], ["O", 0.0282, 0.0886, 0.8505], ["O", 0.9858, 0.5165, 0.649], ["Hf", 0.8644, 0.0034, 0.68], ["O", 0.1624, 0.5181, 0.7186], ["O", 0.4561, 0.0025, 0.7873], ["O", 0.9843, 0.9794, 0.9629], ["O", 0.3119, 0.1774, 0.7827], ["Hf", 0.0263, 0.6566, 0.9341], ["O", 0.2652, 0.7604, 0.8186], ["Ho", 0.9586, 0.348, 0.7402], ["O", 0.9435, 0.3409, 0.829], ["O", 0.9321, 0.4895, 0.9034], ["O", 0.1078, 0.3322, 0.8991]]}, "definitions": "The barrier for holes is the channel's valence edge less the insulator's, and that for electrons is the insulator's conduction edge less the channel's. By our own rule, the glass's valence edge passes over one filled level for every 20 anions, which in oxides usually puts it 0.2 to 0.7 eV under the highest, and with nitrogen can put it further. Its conduction edge passes over up to as many empty levels that are spread over fewer than ten atoms.", "run_times": ["r²SCAN and HSE06 on the channel's crystal in our DFT code (8 atoms): 8 s on 16 vCPUs (Intel Xeon).", "melt, quench and vibrations of the glass with PET-MAD, 6 runs (98 atoms): 1,692 to 2,451 s each on 4 vCPUs (AMD EPYC).", "r²SCAN relaxation of the glass in our DFT code, 6 runs (98 atoms): 206 to 515 s each on 16 vCPUs (Intel Xeon).", "levels of the glass in our DFT code, once with HSE06 and twice with dielectric-dependent PBE0, 6 runs (98 atoms): 301 to 1,038 s each on 16 vCPUs (AMD EPYC, Intel Xeon).", "melt and quench of the insulator on the channel with PET-MAD, 10 runs (270 atoms): 1,234 to 2,832 s each on 16 vCPUs (AMD EPYC).", "r²SCAN relaxation of the stack in our DFT code, 10 runs (366 atoms): 221 to 665 s each on 16 vCPUs (AMD EPYC, Intel Xeon)."]}